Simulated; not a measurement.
{"kind": "the pinning of a ferroelectric domain wall by a point defect", "material": "Hf₀.₅Zr₀.₅O₂ (ordered, in planes that alternate along c)", "phase": "the polar orthorhombic phase (Pca2₁), with its long axis a, its polar and spacer layers of oxygen stacked along b, and its polar axis c. Its non-polar parent is taken as the cubic fluorite", "condition": "on its own relaxed lattice", "wall": "180° wall on (110), with the tetragonal pattern reversed and the polar layers in register", "domains": "B is A under the operation (a,b,−c) about a cation's site of the cubic fluorite. The tetragonal pattern is the oxygen columns' alternating shift along a.", "route": "As the wall moves, the threefold oxygens pass through the cations' plane, into the next tetrahedron along c.", "defect": "N in place of O, with a charge of −1", "site": "at (0.25, 0.25, 0.25) of the non-polar parent's cell. The oxygen's site has 4 cation neighbours in A and 4 in B", "method": "Plane-wave PAW DFT at 0 K, with no applied field and no zero-point energy, in our DFT code, whose builds are named with the runs below. The main method is r²SCAN+rVV10, on whose forces the structures were relaxed. The periodic cell has 216 sites and two walls, and is 33 Å long. Its vectors are held at the clean cell's, midway through a step. The defect repeats every 8.9 Å along the wall, one to 74 Å², and every energy is for that area. A uniform background balances its charge, with no correction. Its images make a charged sheet, whose field can attract a wall that is more polarisable than a domain. One wall was put at 4 places, 3.6 Å apart. At each, the defect began on its own site, wherever the switching had carried that, and its diffusion wasn't searched. Deep in a domain the defect lies 10.0 Å or more from either wall. Each time DFT relaxed it, the learned potential PET-MAD then relaxed 11 shaken copies, and DFT tried the lowest other forms that it found, and those from the wall's other places, if any. PET-MAD also relaxed up to 12 starts each time with one nearby oxygen moved by about 1 Å. DFT tried up to three low forms from those, and any like forms from the other places, short of a hop, which lowered none of the structures. A wall's stated distance leaves out any slide or lean of under a fifth of a step. At its lowest place, the host's moves and any empty site count from a clean cell whose wall lies only about there, which can shift them by 0.1 Å or more. A climbing elastic band joins each place to the next. It began on the clean wall's path, and on another too where PET-MAD found a lower one from other orders of the moving rows. The values in r²SCAN, PBEsol, LDA and HSE06 are single points on the main method's structures, stretched to each one's own lattice, which tend to agree better than separate relaxations would. Our DFT code's energies are on a shifted 2×2×1 k-mesh, at a cutoff of 540 eV (510 in HSE06). Its search for lower electronic states was on for each of those points, which were closed shells, without spin.", "numerical_checks": "For 55 cases in AlN, GaN and ZnO, a cell of 1.5 or 2 times the area, with longer columns, changed 54 bindings by 0.012 eV on average (7% of their mean size, and 0.15 eV at most, though some under 0.04 eV rose by half or more), and one by 0.22 eV, or 46% (GaN's N vacancy with a charge of +3, which took another form in the wider cell). But the barrier through the defect, less the clean wall's, fell in 46 of the 47 that have one, on average by about 100% of its mean size, and in nine enough to change its sign. For three defects in PbTiO₃, at 2.25 times the area, those two changes were 27% and 87%. For six at HfO₂'s Pbca wall, at twice the area, they were 7% and 104%, and for a charged vacancy the second changed sign. At another of HfO₂'s (010) walls three bindings fell by 8 to 38%, most for a charged vacancy that had held the wall partway through a step. So barriers, and such bindings, hold only for the cell that is named. Other walls of fluorites, and the niobates, hadn't been compared so. In 16 cases VASP's bindings on the same structures differed by 4% on average. Three times as many shaken copies changed none of 15 defects in AlN, HfO₂ and PbTiO₃ by over 1 meV, but shakes can miss a lower form altogether. Only fluorites can have had such starts, and the method says if they did. ", "series": ["The 180° wall on (110), with the tetragonal pattern reversed and the polar layers in register, moving so that the threefold oxygens pass through the cations' plane, into the next tetrahedron along c, in Hf₀.₅Zr₀.₅O₂ (ordered, in planes that alternate along c), on its own relaxed lattice, with a defect at (0.25, 0.25, 0.25) of the non-polar parent's cell, in a supercell of 216 sites, changing the defect", "The 180° wall on (110), with the tetragonal pattern reversed and the polar layers in register, moving so that the threefold oxygens pass through the cations' plane, into the next tetrahedron along c, with N in place of O, with a charge of −1, at (0.25, 0.25, 0.25) of the non-polar parent's cell, in a supercell of 216 sites, changing the crystal"], "lab_check": "No measured wall energy, barrier or binding energy was found for HfO₂ or ZrO₂, so these values are unchecked. Of the first twelve 180° walls calculated in Hf₀.₅Zr₀.₅O₂, the main method's lowest is the one that is locally Pbca, which is the one that has been imaged (PMC8814215). That is a weak test, since earlier calculations agree. A preprint's line scans find more La at two of HfO₂'s walls than in the domains (arXiv:2603.15041), and our mark, set beforehand, was that La paired with a vacancy binds by over 0.05 eV at more than half of the walls. It does so at four of the six that were calculated, one of them by only 0.07 eV, and the other two give no binding, since the vacancy hops. That too is weak, as it tests only a sign, and our rule for telling a hop was settled after those runs.", "doubts": ["Some of these results are doubtful; see the notes after them."], "frame": "The wall lies in the xy plane, with the domain A above it and B below, and a step moves it upwards, so that B grows. From the non-polar parent, A's cations are shifted against its anions towards +x, and B's towards −x, and at a 90° wall both towards +z as well. A row is a line of atoms along x.", "meanings": "The binding energy is how far the lowest of the wall's places lies below the defect deep in the domain that it prefers. It's about zero or negative for a defect that repels the wall. It's counted from the named site, and another may be far lower even in a domain. The highest climb is the largest rise from any place to a later one as the wall passes, where steps beyond those calculated are taken to have the clean barrier.", "binding_energy_eV": {"r²SCAN+rVV10": -0.008, "r²SCAN": -0.012, "PBEsol": -0.008, "LDA": -0.003, "HSE06": -0.013}, "energy_deep_in_B_less_that_deep_in_A_eV": {"r²SCAN+rVV10": -0.02, "r²SCAN": -0.021, "PBEsol": -0.024, "LDA": -0.021, "HSE06": -0.026}, "clean_wall's_barrier_eV": {"r²SCAN+rVV10": 0.245, "r²SCAN": 0.262, "PBEsol": 0.256, "LDA": 0.257, "HSE06": 0.283}, "barrier_of_the_step_through_the_defect_upwards_and_downwards_eV": {"r²SCAN+rVV10": [0.113, 0.319], "r²SCAN": [0.13, 0.335], "PBEsol": [0.119, 0.318], "LDA": [0.112, 0.321], "HSE06": [0.147, 0.354]}, "highest_climb_to_pass_the_defect_upwards_and_downwards_eV": {"r²SCAN+rVV10": [0.4, 0.42], "r²SCAN": [0.42, 0.441], "PBEsol": [0.406, 0.43], "LDA": [0.412, 0.432], "HSE06": [0.443, 0.468]}, "agreement": "Every method puts the defect's binding energy to the wall within 0.02 of zero. The methods agree on the sign of the barrier of the step through the defect, as the mean of its two directions, less the clean wall's, and span 27% of the largest value. The methods agree on the sign of the highest climb to pass the defect, in the harder direction, less the clean wall's barrier, and span 6% of the largest value.", "as_the_wall_passes": {"states": ["defect deep in A", "wall 4.6 Å below the defect", "top of band 1", "wall 0.9 Å below the defect", "top of band 2", "wall 2.7 Å above the defect", "top of band 3", "wall 6.3 Å above the defect", "defect deep in B"], "energies_eV": {"r²SCAN+rVV10": [0.0, 0.066, 0.4, 0.195, 0.307, -0.012, 0.254, -0.007, -0.02], "r²SCAN": [0.0, 0.067, 0.42, 0.195, 0.325, -0.01, 0.268, -0.007, -0.021], "PBEsol": [0.0, 0.063, 0.406, 0.183, 0.302, -0.016, 0.255, -0.013, -0.024], "LDA": [0.0, 0.062, 0.412, 0.191, 0.303, -0.018, 0.261, -0.011, -0.021], "HSE06": [0.0, 0.067, 0.443, 0.195, 0.342, -0.012, 0.282, -0.012, -0.026]}}, "in_r²SCAN+rVV10": {"clean_wall_energy_mJ_per_m2": 163, "single_domain": {"lattice_Å": {"a": 5.251, "b": 5.039, "c": 5.063}, "change_of_polarisation_as_the_wall_passes_by_Berry_phases_µC_per_cm2": 134.4}, "deep_in_A": {"N in place of O": {"distances_to_the_nearest_counter_ions_Å": [2.08, 2.1, 2.15, 2.16], "Bader_charge": -1.71}, "furthest_move_of_a_host_atom": "Hf, by 0.07 Å"}, "deep_in_B": {"N in place of O": {"distances_to_the_nearest_counter_ions_Å": [2.08, 2.11, 2.16, 2.16], "Bader_charge": -1.7}, "furthest_move_of_a_host_atom": "O, by 0.07 Å"}, "at_the_lowest_of_the_wall's_places": {"N in place of O": {"distances_to_the_nearest_counter_ions_Å": [2.09, 2.15, 2.16, 2.16], "Bader_charge": -1.7}, "furthest_move_of_a_host_atom": "Zr, by 0.07 Å"}}, "from_the_last_filled_level_to_the_first_empty_one_on_the_k-mesh_deep_in_A_deep_in_B_and_at_the_lowest_place_eV": {"about": "The charged sheet bends the bands across this cell, which can narrow these by 1 eV or more, and in a squat cell its images can widen them. So they're neither the crystal's gap nor a lone defect's level.", "r²SCAN+rVV10": [3.82, 3.9, 3.82], "HSE06": [4.79, 4.86, 4.77], "with_the_walls_and_no_defect": {"r²SCAN+rVV10": 4.6, "HSE06": 5.71}}, "structure_in_r²SCAN+rVV10": {"about": "The atoms within 3.9 Å of the defect at the lowest of the wall's places, in Å from it.", "atoms": ["N 0.000 0.000 0.000", "Hf -1.306 0.434 1.577", "Zr 1.273 -1.679 -0.433", "Zr 1.266 1.723 -0.269", "Hf -1.200 0.114 -1.797", "O -2.557 -0.023 -0.168", "O 2.580 -0.027 -0.161", "O 0.613 1.187 -2.244", "O 0.043 2.225 1.388", "O 0.035 -1.548 -2.230", "O 0.851 -2.394 1.441", "O 1.703 0.160 2.543", "O -1.912 2.103 -1.370", "O -1.518 -1.435 2.381", "O -1.807 -2.747 -0.068", "O -2.478 2.241 1.436", "O -0.676 1.033 3.500", "O 2.591 2.237 1.457", "O -2.477 -1.681 -2.243", "O 0.654 3.586 -0.982", "O 2.585 -1.657 -2.250", "O 0.653 -3.673 -0.979"]}, "notes_on_the_results": {"doubts": ["The clean barrier in this cell is 20% above that of the same wall in its narrowest cell, for equal areas."]}, "run_times": ["r²SCAN+rVV10 relaxation of the unit cell in our DFT code, with starts or steps proposed by the learned potential PET-MAD, and its Berry phases (12 atoms): 55 s on 8 vCPUs (AMD EPYC).", "r²SCAN+rVV10 relaxations and elastic bands of a clean wall in our DFT code, with starts or steps proposed by the learned potential PET-MAD and a rough term for long-range fields (108 atoms): 1,569 s on 16 vCPUs (AMD EPYC).", "r²SCAN+rVV10 single points in our DFT code, with a search for lower electronic states, 3 runs (108 to 216 atoms): 423 to 3,060 s each on 16 vCPUs (AMD EPYC).", "r²SCAN+rVV10 relaxations and elastic bands of the clean wall in the defect's cell, in our DFT code, with starts or steps proposed by the learned potential PET-MAD (216 atoms): 3,221 s on 32 vCPUs (AMD EPYC).", "r²SCAN+rVV10 relaxations of the defect with the wall at one place, in our DFT code, with starts or steps proposed by the learned potential PET-MAD, 6 runs (216 atoms): 296 to 694 s each on 16 vCPUs (AMD EPYC, Intel Xeon).", "r²SCAN+rVV10 relaxations in our DFT code, where the defect's forms at the wall's places differed, from each other's: 8 s on 16 vCPUs (AMD EPYC).", "a search by the learned potential PET-MAD for forms of the defect with one anion moved far, and r²SCAN+rVV10 relaxations in our DFT code of any low ones, 6 runs: 90 to 154 s each on 16 vCPUs (AMD EPYC, Intel Xeon).", "r²SCAN+rVV10 elastic bands of one step of the wall, in our DFT code, with starts or steps proposed by the learned potential PET-MAD, 3 runs (216 atoms): 2,044 to 5,140 s each on 16 vCPUs (Intel Xeon).", "r²SCAN relaxation of the unit cell in our DFT code, with starts or steps proposed by the learned potential PET-MAD, and its Berry phases (12 atoms): 61 s on 8 vCPUs (AMD EPYC).", "r²SCAN single points in our DFT code, with a search for lower electronic states, 2 runs (216 atoms): 948 to 2,367 s each on 16 vCPUs (AMD EPYC, Intel Xeon).", "PBEsol relaxation of the unit cell in our DFT code, with starts or steps proposed by the learned potential PET-MAD, and its Berry phases (12 atoms): 62 s on 8 vCPUs (AMD EPYC).", "PBEsol single points in our DFT code, with a search for lower electronic states, 2 runs (216 atoms): 578 to 627 s each on 16 vCPUs (AMD EPYC).", "LDA relaxation of the unit cell in our DFT code, with starts or steps proposed by the learned potential PET-MAD, and its Berry phases (12 atoms): 55 s on 8 vCPUs (AMD EPYC).", "LDA single points in our DFT code, with a search for lower electronic states, 2 runs (216 atoms): 319 to 864 s each on 16 vCPUs (Intel Xeon).", "HSE06 relaxation of the unit cell in our DFT code, with starts or steps proposed by the learned potential PET-MAD (12 atoms): 60 s on 8 vCPUs (AMD EPYC).", "HSE06 single points in our DFT code, with a search for lower electronic states, 2 runs (216 atoms): 140 to 253 s each on one H100."]}